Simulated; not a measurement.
{"material": "amorphous Si₃N₄", "defect": "Ru in place of Si", "method": "These results are calculated by density functional theory, in the hybrid HSE06 unless a key names another functional. The film is modelled by 6 periodic cells, with no surface, which were chosen from 32 for a low energy, a wide gap and few dangling bonds. First learned NEP potentials quenched them from the melt at about 20 K/ps and a chosen density, with springs against gas molecules, and the learned PET-MAD-S 1.6 annealed those. r²SCAN then aged each by keeping whichever of over 100 local disturbances lowered it, and r²SCAN+rVV10 relaxed it to zero stress. Plain r²SCAN then relaxed its atoms once more. Each site is a random Si atom of a cell. The film only relaxes about the defect, and isn't melted or annealed with it, so an impurity that was there during growth may be bonded otherwise. Our plane-wave PAW DFT code relaxed each charge at fixed volume and spin, first in r²SCAN (500 eV) from distorted starts and from the neighbouring charges' structures, and then in HSE06 (450 eV) from the best of those, at Γ. Spin–orbit coupling and zero-point motion are left out. Charged cells have Kumagai and Oba's correction, and vertical levels that of Gake et al., both in our own code, with the film's dielectric constants from perturbation theory in r²SCAN, at Γ in one to three of its cells.", "known_error": "In our tests, mostly on vacancies, H and main-group guests in oxides and nitrides, a site's thermodynamic level in HSE06 moved by 0.05 eV in VASP at the same structures (root mean square), by 0.2 in a cell four times as large, and by 0.2 with 60% more starts, which moved a mean of six sites by 0.1. Most hardly moved, and a few by 1 eV or more. Those starts moved HSE06's vertical levels by 0.4 eV, and formation energies in both HSE06 and r²SCAN by 0.2, apart from two sites in Si₃N₄. Where we compared them, HSE06's gaps of such cells lay from about 1.5 eV under measured ones (SiO₂ and AlN) to about 1 over (Nb₂O₅), so whether a level near an edge is in a real film's gap isn't settled.", "check_against_measurements": "We found no measured level of an identified defect in an amorphous nitride. In HSE06, eleven vertical levels in amorphous oxides were 0.9 eV from measured absorption, photoemission and detrapping energies (root mean square), which misses our bar of 0.6, though an absorption also has the attraction that these leave out. The error in a change was 1.2 eV, against 2.1 for predicting none. HSE06's thermodynamic levels in two silicate glasses failed against redox potentials in melts: under 80% of pairs were in order, and changes were worse than predicting none. A melt compensates each charge and these cells don't, and the errors follow the defect's charge, by about 1 eV for each unit.", "definitions": "A level is the Fermi level at which two relaxed charges are equal in energy, whatever barrier lies between them. A vertical level keeps the atoms of its first charge, and has no attraction between electron and hole. Each method's edges are its own highest filled and lowest empty levels of the same cell with nothing added. They can be tail states, and they and the film's own traps can lie on the miscoordinated atoms that a fast quench leaves. U is the level at which a charge gains an electron less that at which it loses one. It is given only at sites where every carrier is on or beside the defect, and the spin on the Ru changes in both steps with no bond between anions made or broken, so its mean needn't be the difference of the mean levels. A carrier counts as spread if under about half of it lies in a sphere of 15 atoms' volume. So small a cell can't hold a shallow, hydrogen-like state. A state with no unpaired electron is spin-restricted. Each method has its own state of each charge, which is the lowest that it found, except that one with a spread carrier has to be 0.7 eV lower to count, and one with a carrier trapped elsewhere 0.5 eV. Charges that weren't tried can be lower, as the film itself can trap further carriers. A bond is any contact within 0.45 Å of the covalent radii's sum that no third atom bridges at over 80°. Formation energies have the Fermi level at the method's own valence edge, and exchange atoms with hcp Ru and Si. They leave out what the glass itself gained, where undoing the defect shows a gain. If the Ru held all the change, its formal valence would be the charge plus 4. An atom's spin or share is that in its Voronoi cell.", "charges_tried": ["+2", "+1", "0", "−1", "−2"], "site": "4 of 6", "place_angstrom": [10.62, 5.05, 9.49], "bonds_of_the_Si_that_was_there_in_r2scan": "N at 1.70, N at 1.72, N at 1.75, N at 1.75 Å", "the_host_cells_atoms_by_number_of_bonds_in_r2scan": {"N": {"2": 3, "3": 56, "4": 5}, "Si": {"4": 46, "5": 2}}, "structure_before_relaxing_made_from_the_r2scan_host": {"lattice_angstrom": [[10.895, -0.11, -0.23], [-0.111, 10.593, 0.037], [-0.231, 0.037, 10.568]], "positions_angstrom": {"N1": [8.18, 4.23, 0.93], "N2": [6.52, 0.1, 9.46], "N3": [7.82, 9.2, 4.79], "N4": [3.16, 2.53, 0.58], "N5": [0.16, 4.86, 8.09], "N6": [5.73, 0.32, 6.84], "N7": [5.23, 3.56, 2.25], "N8": [5.9, 0.13, 4.06], "N9": [1.57, 10.33, 7.78], "N10": [7.11, 6.58, 0.59], "N11": [5.29, 4.15, 7.15], "N12": [2.09, 9.65, 10.44], "N13": [7.27, 9.54, 2.02], "N14": [4.32, 7.58, 6.56], "N15": [3.23, 3.65, 5.17], "N16": [2.48, 4.24, 2.72], "N17": [7.47, 2.34, 8.16], "N18": [1.25, 0.19, 2.22], "N19": [9.86, 2.35, 6.88], "N20": [9.54, 6.27, 9.98], "N21": [8.59, 1.46, 0.4], "N22": [4.88, 6.47, 9.06], "N23": [1.02, 7.09, 6.51], "N24": [9.58, 3.28, 4.01], "N25": [4.81, 5.26, 4.49], "N26": [6.9, 1.74, 2.34], "N27": [1.92, 1.7, 6.45], "N28": [6.91, 8.38, 7.76], "N29": [8.71, 10.39, 7.96], "N30": [4.51, 9.2, 8.72], "N31": [4.66, 8.19, 0.63], "N32": [4.71, 6.1, 1.79], "N33": [8.92, 7.16, 2.11], "N34": [7.29, 5.13, 8.63], "N35": [2.18, 9.92, 4.8], "N36": [9.76, 3.53, 9.56], "N37": [10.87, 2.75, 1.55], "N38": [7.17, 5.26, 3.31], "N39": [8.37, 8.78, 10.25], "N40": [5.85, 2.62, 10.38], "N41": [7.79, 4.11, 5.99], "N42": [1.22, 1.8, 4.05], "N43": [1.27, 2.48, 8.97], "N44": [5.33, 8.03, 3.6], "N45": [9.33, 7.93, 6.5], "N46": [3.6, 4.05, 9.38], "N47": [-0.28, 8.82, 8.97], "N48": [2.66, 8.55, 2.48], "N49": [1.31, 4.8, 0.21], "N50": [10.42, 10.21, 5.78], "N51": [2.99, 6.85, 4.39], "N52": [9.47, 0.51, 3.03], "N53": [5.72, 2.46, 4.88], "N54": [2.82, 5.52, 7.28], "N55": [0.02, 5.5, 2.73], "N56": [2.38, 7.81, 8.79], "N57": [3.78, 1.49, 3.0], "N58": [8.13, 1.24, 5.53], "N59": [3.88, 1.31, 8.79], "N60": [9.49, 5.95, 4.81], "N61": [0.95, 4.51, 5.32], "N62": [0.29, 7.95, 4.06], "N63": [0.25, 8.2, 1.18], "N64": [6.75, 6.78, 5.57], "Si65": [7.53, 9.54, 8.91], "Si66": [2.08, 3.61, 10.06], "Si67": [6.29, 0.96, 5.51], "Si68": [5.5, 5.11, 2.94], "Si69": [5.27, 7.87, 7.98], "Si70": [10.62, 7.15, 2.35], "Si71": [8.03, 5.71, 1.96], "Si72": [4.94, 7.01, 5.02], "Si73": [5.34, 6.65, 0.23], "Si74": [1.35, 0.1, 6.06], "Si75": [7.65, 8.09, 6.18], "Si76": [7.79, 5.53, 4.99], "Si77": [4.2, 5.05, 8.19], "Si78": [5.13, 0.16, 8.33], "Si79": [10.46, 7.28, 5.35], "Si80": [6.63, 3.06, 1.33], "Si81": [-0.21, 3.17, 8.38], "Si82": [4.85, 3.74, 5.55], "Si83": [8.1, 0.59, 1.91], "Si84": [1.75, 2.88, 5.28], "Si85": [2.38, 0.58, 3.5], "Si86": [2.02, 8.28, 4.08], "Si87": [7.11, 1.65, 9.69], "Si88": [3.44, 8.7, 9.91], "Si89": [6.99, 3.97, 7.55], "Si90": [8.9, 2.9, 5.45], "Si91": [9.89, 9.35, 7.28], "Si92": [9.53, 2.9, 0.5], "Si93": [7.93, 5.56, 10.0], "Si94": [7.91, 8.21, 1.15], "Si95": [9.12, -0.08, 4.68], "Si96": [0.98, 4.37, 1.87], "Si97": [1.35, 9.15, 8.96], "Si98": [4.19, 7.75, 2.26], "Si99": [2.68, 7.22, 7.19], "Si100": [3.54, 2.98, 2.14], "Si101": [11.0, 1.32, 2.58], "Si102": [2.93, 5.1, 4.26], "Si103": [5.48, 1.63, 3.37], "Si104": [6.51, 9.3, 3.63], "Si105": [1.56, 9.36, 1.39], "Si106": [1.18, 5.39, 6.84], "Si107": [2.27, 1.35, 8.1], "Si108": [10.42, 4.69, 4.07], "Si109": [8.53, 1.32, 7.27], "Si110": [9.9, 7.98, 10.1], "Si111": [4.21, 2.55, 9.93], "Ru112": [10.62, 5.05, 9.49]}}, "gap_in_hse06_ev": 4.14, "gap_in_r2scan_ev": 3.26, "levels": [{"charges": "+2/+1", "above_valence_edge_in_hse06_ev": 0.1, "below_conduction_edge_in_hse06_ev": 4.04, "above_valence_edge_in_r2scan_ev": -0.68, "notes_on_hse06": ["Here a carrier lies mainly on the film's atoms beyond the defect's first neighbours at charge +2, in a trap that the film has anyway or that the defect made."]}, {"charges": "+1/0", "above_valence_edge_in_hse06_ev": 0.31, "below_conduction_edge_in_hse06_ev": 3.83, "above_valence_edge_in_r2scan_ev": -0.01}, {"charges": "0/−1", "above_valence_edge_in_hse06_ev": 1.46, "below_conduction_edge_in_hse06_ev": 2.68, "above_valence_edge_in_r2scan_ev": 1.04}, {"charges": "−1/−2", "above_valence_edge_in_hse06_ev": 2.0, "below_conduction_edge_in_hse06_ev": 2.14, "above_valence_edge_in_r2scan_ev": 1.51}], "vertical_levels": [{"from_charge": "+1", "to_charge": "0", "above_valence_edge_in_hse06_ev": 1.04, "below_conduction_edge_in_hse06_ev": 3.1}, {"from_charge": "0", "to_charge": "−1", "above_valence_edge_in_hse06_ev": 2.32, "below_conduction_edge_in_hse06_ev": 1.82}, {"from_charge": "−1", "to_charge": "−2", "above_valence_edge_in_hse06_ev": 2.7, "below_conduction_edge_in_hse06_ev": 1.44}, {"from_charge": "−2", "to_charge": "−1", "above_valence_edge_in_hse06_ev": 1.31, "below_conduction_edge_in_hse06_ev": 2.83}], "u_by_charge_in_hse06_ev": {"0": 1.15, "−1": 0.54}, "gained_by_the_glass_itself_in_hse06_ev": 0.4, "gained_by_the_glass_itself_in_r2scan_ev": 0.51, "states_in_hse06": [{"charge": "+2", "unpaired_electrons": 2, "carriers": "some trapped elsewhere in the film", "lowest_of_the_charges_tried_at_fermi_levels": "below 0.10 eV", "formation_energy_in_r2scan_ev": 5.19, "correction_included_in_hse06_ev": 1.12, "bonds_of_the_added_Ru": "N at 1.85, N at 1.86, N at 1.89, N at 2.15 Å", "atoms_with_most_spin": [{"atom": "N6", "spin": 0.76, "from_the_added_atom_angstrom": 7.3, "bonds": "Si at 1.65, Si at 1.69 Å"}, {"atom": "N56", "spin": 0.45, "from_the_added_atom_angstrom": 1.9, "bonds": "Si at 1.82, Si at 1.86, Ru at 1.89 Å"}, {"atom": "Ru112", "spin": 0.35}], "other_minima": [{"uncorrected_energy_over_this_in_hse06_ev": 0.5, "unpaired_electrons": 4}, {"uncorrected_energy_over_this_in_hse06_ev": 0.99, "unpaired_electrons": 0, "carriers": "on or beside the defect"}], "unpaired_electrons_tried_in_either_method": [0, 2, 4], "starts": {"HSE06": 3, "r²SCAN": 38}, "largest_force_ev_per_angstrom": 0.012, "relaxed_positions_of_atoms_that_moved_over_0.15_angstrom": {"N1": [8.13, 4.01, 1.15], "N5": [0.12, 5.0, 8.26], "N10": [6.96, 6.68, 0.72], "N14": [4.43, 7.51, 6.4], "N20": [9.92, 6.42, 9.71], "N26": [6.81, 1.61, 2.34], "N30": [4.29, 9.11, 8.6], "N33": [9.0, 7.04, 1.89], "N34": [7.71, 5.24, 8.35], "N41": [7.75, 4.07, 5.84], "N47": [-0.31, 9.06, 9.02], "N49": [1.44, 4.75, 0.28], "N51": [2.74, 6.81, 4.5], "N56": [2.1, 7.62, 9.29], "N61": [0.86, 4.44, 5.5], "N64": [6.91, 6.75, 5.55], "Si71": [7.96, 5.65, 1.72], "Si72": [5.31, 6.98, 4.99], "Si76": [7.85, 5.49, 4.84], "Si81": [-0.19, 3.23, 8.52], "Si93": [9.22, 5.1, 8.88], "Si99": [2.8, 6.96, 6.24], "Ru112": [11.76, 6.18, 9.59]}}, {"charge": "+1", "unpaired_electrons": 1, "carriers": "on or beside the defect", "lowest_of_the_charges_tried_at_fermi_levels": "above 0.10 eV and below 0.31 eV", "formation_energy_in_r2scan_ev": 4.51, "correction_included_in_hse06_ev": 0.34, "bonds_of_the_added_Ru": "N at 1.85, N at 1.86, N at 1.88, N at 2.16 Å", "atoms_with_most_spin": [{"atom": "N56", "spin": 0.43, "from_the_added_atom_angstrom": 1.9, "bonds": "Si at 1.82, Ru at 1.88, Si at 1.88 Å"}, {"atom": "Ru112", "spin": 0.36}], "other_minima": [{"uncorrected_energy_over_this_in_hse06_ev": 0.2, "unpaired_electrons": 3, "carriers": "some trapped elsewhere in the film"}, {"uncorrected_energy_over_this_in_hse06_ev": 0.85, "unpaired_electrons": 5, "carriers": "some trapped elsewhere in the film"}], "unpaired_electrons_tried_in_either_method": [1, 3, 5], "starts": {"HSE06": 3, "r²SCAN": 40}, "largest_force_ev_per_angstrom": 0.033, "relaxed_positions_of_atoms_that_moved_over_0.15_angstrom": {"N1": [8.14, 4.03, 1.13], "N5": [0.12, 5.0, 8.25], "N10": [6.96, 6.69, 0.73], "N14": [4.43, 7.51, 6.41], "N20": [9.94, 6.43, 9.7], "N30": [4.29, 9.12, 8.63], "N33": [9.0, 7.04, 1.89], "N34": [7.73, 5.27, 8.34], "N41": [7.74, 4.07, 5.84], "N47": [-0.3, 9.07, 9.02], "N49": [1.45, 4.76, 0.29], "N51": [2.74, 6.81, 4.5], "N56": [2.1, 7.62, 9.31], "N61": [0.86, 4.44, 5.49], "N64": [6.91, 6.75, 5.55], "Si71": [7.96, 5.66, 1.72], "Si72": [5.31, 6.98, 5.0], "Si76": [7.85, 5.49, 4.85], "Si93": [9.23, 5.11, 8.88], "Si99": [2.8, 6.97, 6.25], "Ru112": [11.77, 6.18, 9.58]}}, {"charge": "0", "unpaired_electrons": 0, "carriers": "on or beside the defect", "lowest_of_the_charges_tried_at_fermi_levels": "above 0.31 eV and below 1.46 eV", "formation_energy_in_r2scan_ev": 4.51, "bonds_of_the_added_Ru": "N at 1.86, N at 1.89, N at 1.95, N at 2.13 Å", "other_minima": [{"uncorrected_energy_over_this_in_hse06_ev": 0.33, "unpaired_electrons": 2}], "unpaired_electrons_tried_in_either_method": [0, 2, 4], "starts": {"HSE06": 2, "r²SCAN": 31}, "largest_force_ev_per_angstrom": 0.013, "relaxed_positions_of_atoms_that_moved_over_0.15_angstrom": {"N1": [8.14, 4.03, 1.14], "N10": [6.95, 6.69, 0.74], "N12": [2.14, 9.84, 10.49], "N14": [4.42, 7.5, 6.43], "N20": [10.01, 6.41, 9.71], "N30": [4.31, 9.13, 8.66], "N33": [8.97, 7.05, 1.92], "N34": [7.74, 5.26, 8.37], "N47": [-0.3, 9.08, 9.03], "N49": [1.47, 4.78, 0.24], "N51": [2.74, 6.82, 4.53], "N56": [2.11, 7.69, 9.36], "N64": [6.9, 6.75, 5.55], "Si71": [7.95, 5.66, 1.73], "Si72": [5.29, 6.98, 5.01], "Si76": [7.85, 5.49, 4.86], "Si93": [9.25, 5.12, 8.9], "Si99": [2.79, 6.96, 6.28], "Ru112": [11.89, 6.1, 9.32]}}, {"charge": "−1", "unpaired_electrons": 3, "carriers": "on or beside the defect", "lowest_of_the_charges_tried_at_fermi_levels": "above 1.46 eV and below 2.00 eV", "formation_energy_in_r2scan_ev": 5.55, "correction_included_in_hse06_ev": -0.02, "bonds_of_the_added_Ru": "N at 1.97, N at 1.98, N at 2.16, N at 2.39, N at 2.51 Å", "atoms_with_most_spin": [{"atom": "Ru112", "spin": 2.24}, {"atom": "N49", "spin": 0.16, "from_the_added_atom_angstrom": 2.0, "bonds": "Si at 1.68, Si at 1.70, Ru at 1.97 Å"}, {"atom": "N5", "spin": 0.14, "from_the_added_atom_angstrom": 2.4, "bonds": "Si at 1.70, Si at 1.75, Si at 1.89, Ru at 2.39 Å"}, {"atom": "N20", "spin": 0.13, "from_the_added_atom_angstrom": 2.0, "bonds": "Si at 1.71, Si at 1.71, Ru at 1.98 Å"}], "other_minima": [{"uncorrected_energy_over_this_in_hse06_ev": 0.21, "unpaired_electrons": 3}, {"uncorrected_energy_over_this_in_hse06_ev": 0.94, "unpaired_electrons": 5}], "unpaired_electrons_tried_in_either_method": [1, 3, 5], "starts": {"HSE06": 3, "r²SCAN": 28}, "largest_force_ev_per_angstrom": 0.02, "relaxed_positions_of_atoms_that_moved_over_0.15_angstrom": {"N1": [8.15, 4.03, 1.14], "N5": [-0.08, 4.86, 7.93], "N10": [6.94, 6.71, 0.75], "N15": [3.24, 3.73, 5.33], "N20": [10.15, 6.4, 9.66], "N33": [8.99, 7.04, 1.92], "N34": [7.81, 5.27, 8.39], "N47": [-0.28, 9.08, 8.97], "N49": [1.49, 4.69, 0.29], "N54": [2.63, 5.53, 7.56], "Si71": [7.95, 5.67, 1.73], "Si89": [7.1, 4.07, 7.51], "Si93": [9.36, 5.12, 8.84], "Si97": [1.35, 9.31, 8.96], "Ru112": [12.06, 6.05, 9.28]}}, {"charge": "−2", "unpaired_electrons": 2, "carriers": "on or beside the defect", "lowest_of_the_charges_tried_at_fermi_levels": "above 2.00 eV", "formation_energy_in_r2scan_ev": 7.06, "correction_included_in_hse06_ev": 0.39, "bonds_of_the_added_Ru": "N at 1.96, N at 2.00, N at 2.15 Å", "atoms_with_most_spin": [{"atom": "Ru112", "spin": 1.61}], "other_minima": [{"uncorrected_energy_over_this_in_hse06_ev": 0.19, "unpaired_electrons": 0}, {"uncorrected_energy_over_this_in_hse06_ev": 0.35, "unpaired_electrons": 4}], "unpaired_electrons_tried_in_either_method": [0, 2, 4], "starts": {"HSE06": 3, "r²SCAN": 29}, "largest_force_ev_per_angstrom": 0.041, "relaxed_positions_of_atoms_that_moved_over_0.15_angstrom": {"N1": [8.15, 4.04, 1.14], "N5": [-0.07, 4.84, 7.9], "N10": [6.95, 6.71, 0.74], "N20": [10.09, 6.41, 9.7], "N33": [8.97, 7.05, 1.94], "N34": [7.84, 5.26, 8.36], "N41": [7.75, 4.08, 5.85], "N47": [-0.28, 9.08, 8.97], "N49": [1.47, 4.68, 0.33], "N61": [1.07, 4.59, 5.23], "Si71": [7.95, 5.67, 1.73], "Si89": [7.12, 4.08, 7.5], "Si93": [9.41, 5.15, 8.82], "Ru112": [12.07, 6.24, 9.57]}}]}